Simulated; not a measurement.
{"material": "amorphous Ti₀.₈Sc₀.₂O₁.₃₈N₀.₃₅ on GaN", "family": "amorphous insulators on GaN and silicon carbide", "design": {"channel": "GaN", "host": "Ti", "guest": "Sc", "share": 0.2, "nitrogen": 0.2}, "what": "one cell of amorphous Ti₀.₈Sc₀.₂O₁.₃₈N₀.₃₅", "formula": "Sc8Ti32N14O55", "method": "Quenched from the melt with the learned potential PET-MAD, which also gave the vibrations, and relaxed with its cell in r²SCAN (our DFT code). The gap with vibrations is from one snapshot, so its difference from the gap at rest is noisy. A gap is at Γ. It passes over one filled level for every 20 anions, and up to as many empty ones that are spread over fewer than ten atoms. The optical permittivity is from r²SCAN in VASP.", "check_against_measurements": {"summary": "Barriers for holes were compared with 18 photoemission values from three groups, mostly of simple oxides on GaN. A change of insulator within one group's values was 0.63 eV off, against 1.03 eV for predicting no change, but among the metal oxides alone it was hardly better than predicting no change. Barriers for electrons failed the same check (1.6 eV off, no better than no change), and oxynitrides, the interface's own dipole and the other properties are unchecked.", "properties": {"barrier for holes": {"bar": "missed, with an error in a change of 0.63 eV, where 0.5 was allowed and predicting no change gives 1.03", "least_change_taken_as_resolved": "0.65 eV"}}, "failed": {"barrier for electrons": "an error in a change of 1.63 eV, against a bar of 0.50 and 1.60 for predicting no change"}}, "known_limit": "Against 12 measured cases on GaN and SiC, ten of this method's conduction edges were within about 0.8 eV, as often high as low. MgO's was about 3 eV too low, and that of an oxide of Al and Ti 1.5 eV too high. So a change in the barrier for electrons between insulators was no better than predicting none.", "caveats": ["By our own rule, a cell is partly crystallised if its cations' strongest Bragg peak is over half a perfect crystal's. Glassy ones have 0.15 to 0.4 of it, and some lie between.", "The hybrid's gaps of these glasses can miss those of real films by about 2 eV either way. Silica's is 9.9 eV against a measured 8.9 (Afanas'ev and Stesmans, 2000), and MgO's barriers on GaN are 2.3 eV for holes and 0.1 for electrons, against a measured 1.2 and 2.8 (Supardan and colleagues, 2019)."], "quench_ps": 13.8, "partly_crystallised": false, "gap_ev": {"r2scan": 2.339, "hse06": 3.258, "dielectric_dependent_pbe0": 3.402, "dielectric_dependent_pbe0_with_vibrations": 3.346}, "cations": {"Sc": {"anions_around": 6.0, "median_bond_angstrom": 2.118}, "Ti": {"anions_around": 5.438, "median_bond_angstrom": 1.95}}, "largest_force_left_ev_angstrom": 0.046, "structure_from_learned_potential": {"lattice_angstrom": [[11.026, 0.0, 0.0], [0.0, 11.026, 0.0], [0.0, 0.0, 11.026]], "sites_fractional": [["Sc", 0.7889, 0.9499, 0.5709], ["N", 0.0027, 0.7713, 0.1776], ["N", 0.5846, 0.723, 0.8807], ["Ti", 0.6035, 0.9384, 0.1135], ["O", 0.182, 0.4514, 0.7642], ["N", 0.0954, 0.7246, 0.9185], ["O", 0.2016, 0.5236, 0.21], ["O", 0.8171, 0.6154, 0.4776], ["O", 0.5489, 0.2532, 0.1219], ["O", 0.3868, 0.1524, 0.6584], ["Ti", 0.1163, 0.6534, 0.0804], ["O", 0.4115, 0.2332, 0.8687], ["O", 0.5109, 0.9049, 0.7335], ["N", 0.1771, 0.639, 0.6384], ["O", 0.173, 0.0693, 0.5451], ["Sc", 0.8996, 0.6261, 0.2445], ["Ti", 0.2153, 0.4573, 0.5872], ["O", 0.5932, 0.6052, 0.4122], ["Sc", 0.2996, 0.2053, 0.5013], ["Ti", 0.2026, 0.6169, 0.8252], ["O", 0.9988, 0.9636, 0.9842], ["Sc", 0.0574, 0.3143, 0.7815], ["Ti", 0.1011, 0.923, 0.5928], ["Ti", 0.4718, 0.2926, 0.7244], ["Ti", 0.3768, 0.82, 0.2294], ["O", 0.2769, 0.159, 0.3142], ["O", 0.7496, 0.0297, 0.7331], ["O", 0.2595, 0.8667, 0.6367], ["Ti", 0.7079, 0.2057, 0.0582], ["Ti", 0.6705, 0.9007, 0.8114], ["O", 0.7014, 0.0684, 0.1539], ["O", 0.4821, 0.4427, 0.8199], ["O", 0.3906, 0.3786, 0.5967], ["Ti", 0.4827, 0.3478, 0.9901], ["Ti", 0.0018, 0.1405, 0.0005], ["O", 0.9554, 0.0151, 0.5468], ["Ti", 0.8954, 0.4308, 0.0112], ["O", 0.643, 0.2724, 0.9141], ["N", 0.1028, 0.9607, 0.291], ["N", 0.8123, 0.3279, 0.1199], ["Ti", 0.02, 0.6336, 0.5561], ["Sc", 0.4316, 0.8471, 0.9062], ["O", 0.7395, 0.7994, 0.6624], ["O", 0.0046, 0.2, 0.3896], ["Sc", 0.4113, 0.2709, 0.2449], ["Ti", 0.5503, 0.5477, 0.2176], ["Ti", 0.3784, 0.9842, 0.68], ["Ti", 0.8988, 0.2884, 0.2664], ["O", 0.2097, 0.5339, 0.9812], ["Ti", 0.1154, 0.4545, 0.34], ["N", 0.6062, 0.9677, 0.9466], ["O", 0.151, 0.2773, 0.6194], ["Ti", 0.0252, 0.1709, 0.5495], ["Ti", 0.635, 0.2406, 0.4805], ["Ti", 0.1215, 0.1248, 0.262], ["O", 0.3213, 0.9858, 0.8481], ["Ti", 0.5618, 0.9764, 0.4234], ["O", 0.7608, 0.2904, 0.3697], ["O", 0.5257, 0.4938, 0.0612], ["O", 0.9377, 0.6301, 0.703], ["O", 0.0246, 0.9015, 0.736], ["O", 0.8796, 0.394, 0.8208], ["N", 0.322, 0.3107, 0.0727], ["O", 0.3525, 0.6824, 0.8309], ["O", 0.226, 0.3597, 0.4204], ["N", 0.7212, 0.5433, 0.2379], ["O", 0.9633, 0.1491, 0.1654], ["N", 0.222, 0.7909, 0.1553], ["O", 0.9234, 0.4453, 0.328], ["O", 0.6596, 0.8474, 0.4598], ["O", 0.4284, 0.8915, 0.0789], ["Ti", 0.6681, 0.6881, 0.5552], ["N", 0.3077, 0.5622, 0.4682], ["O", 0.692, 0.0781, 0.4817], ["Ti", 0.096, 0.9093, 0.1259], ["Ti", 0.1233, 0.7864, 0.3252], ["O", 0.5043, 0.9461, 0.2721], ["O", 0.6208, 0.2432, 0.6618], ["O", 0.4933, 0.1986, 0.4111], ["O", 0.4665, 0.4344, 0.3098], ["O", 0.047, 0.8007, 0.4948], ["O", 0.4332, 0.9692, 0.5152], ["O", 0.8125, 0.8083, 0.8959], ["O", 0.849, 0.1574, 0.94], ["O", 0.6222, 0.4065, 0.4991], ["O", 0.6862, 0.7923, 0.1268], ["O", 0.0546, 0.4723, 0.5234], ["Ti", 0.8162, 0.5457, 0.7755], ["Ti", 0.9797, 0.8379, 0.8764], ["O", 0.2872, 0.7944, 0.3884], ["N", 0.6746, 0.5638, 0.6938], ["O", 0.0416, 0.3296, 0.9851], ["N", 0.9818, 0.5415, 0.098], ["Ti", 0.4673, 0.5093, 0.4845], ["O", 0.0908, 0.3265, 0.2236], ["Ti", 0.1798, 0.4008, 0.0874], ["Ti", 0.3162, 0.7118, 0.5479], ["Ti", 0.7432, 0.4821, 0.3925], ["Sc", 0.7683, 0.2107, 0.7792], ["N", 0.4768, 0.658, 0.6039], ["O", 0.0522, 0.6287, 0.3638], ["O", 0.1682, 0.0838, 0.0917], ["O", 0.1162, 0.1593, 0.8649], ["Sc", 0.2764, 0.1339, 0.9437], ["O", 0.9226, 0.2262, 0.6691], ["O", 0.4577, 0.6854, 0.2176], ["Ti", 0.7091, 0.7077, 0.9861], ["Ti", 0.5198, 0.6023, 0.7691], ["O", 0.787, 0.5615, 0.9445]]}, "structure_after_r2scan": {"lattice_angstrom": [[10.762, -0.047, 0.101], [-0.047, 11.245, -0.026], [0.101, -0.026, 11.125]], "sites_fractional": [["Sc", 0.7812, 0.9524, 0.5638], ["N", 0.9993, 0.7699, 0.1835], ["N", 0.5801, 0.7218, 0.8751], ["Ti", 0.6016, 0.936, 0.1054], ["O", 0.1744, 0.4509, 0.7637], ["N", 0.0946, 0.7243, 0.9199], ["O", 0.2052, 0.5252, 0.2067], ["O", 0.8225, 0.6128, 0.4776], ["O", 0.5458, 0.2607, 0.1268], ["O", 0.3848, 0.1583, 0.6662], ["Ti", 0.123, 0.6525, 0.0792], ["O", 0.4143, 0.236, 0.8742], ["O", 0.5076, 0.9032, 0.7231], ["N", 0.1766, 0.6352, 0.6389], ["O", 0.1742, 0.0699, 0.554], ["Sc", 0.9043, 0.6196, 0.2477], ["Ti", 0.214, 0.4541, 0.5899], ["O", 0.5961, 0.603, 0.4146], ["Sc", 0.3065, 0.2, 0.5027], ["Ti", 0.197, 0.615, 0.8232], ["O", 0.9972, 0.961, 0.992], ["Sc", 0.0567, 0.3093, 0.7839], ["Ti", 0.0989, 0.9234, 0.5929], ["Ti", 0.4693, 0.2945, 0.7263], ["Ti", 0.3787, 0.8161, 0.2292], ["O", 0.2784, 0.155, 0.3157], ["O", 0.7456, 0.0289, 0.7266], ["O", 0.2621, 0.8658, 0.6312], ["Ti", 0.7049, 0.2102, 0.0639], ["Ti", 0.6698, 0.8984, 0.8021], ["O", 0.6946, 0.0685, 0.145], ["O", 0.4826, 0.4425, 0.825], ["O", 0.3899, 0.3842, 0.6026], ["Ti", 0.4834, 0.3516, 0.9922], ["Ti", 0.0017, 0.1371, 0.0034], ["O", 0.9539, 0.0131, 0.5451], ["Ti", 0.8933, 0.4317, 0.0127], ["O", 0.6464, 0.2751, 0.92], ["N", 0.0995, 0.9577, 0.2931], ["N", 0.8154, 0.3273, 0.1239], ["Ti", 0.018, 0.631, 0.5543], ["Sc", 0.4261, 0.8454, 0.9012], ["O", 0.7441, 0.8009, 0.6539], ["O", 0.0077, 0.197, 0.3912], ["Sc", 0.4025, 0.2814, 0.2492], ["Ti", 0.5541, 0.5485, 0.2154], ["Ti", 0.3751, 0.9869, 0.6785], ["Ti", 0.9073, 0.2919, 0.2668], ["O", 0.2098, 0.5366, 0.9783], ["Ti", 0.1277, 0.4564, 0.3437], ["N", 0.6046, 0.9594, 0.9386], ["O", 0.1513, 0.2782, 0.6175], ["Ti", 0.026, 0.1686, 0.5505], ["Ti", 0.6369, 0.2445, 0.481], ["Ti", 0.1232, 0.1193, 0.2623], ["O", 0.3202, 0.9871, 0.8461], ["Ti", 0.5547, 0.978, 0.4194], ["O", 0.7644, 0.2925, 0.3719], ["O", 0.531, 0.4964, 0.0606], ["O", 0.9378, 0.6222, 0.7035], ["O", 0.0306, 0.9063, 0.7408], ["O", 0.8777, 0.3897, 0.823], ["N", 0.3189, 0.3156, 0.0732], ["O", 0.3487, 0.6826, 0.8256], ["O", 0.2354, 0.3547, 0.4174], ["N", 0.7262, 0.5404, 0.2393], ["O", 0.9669, 0.1518, 0.1682], ["N", 0.2205, 0.7852, 0.1592], ["O", 0.9296, 0.446, 0.3302], ["O", 0.6387, 0.8485, 0.4662], ["O", 0.4263, 0.8875, 0.0745], ["Ti", 0.6642, 0.6875, 0.5576], ["N", 0.3046, 0.56, 0.4649], ["O", 0.6854, 0.0787, 0.4735], ["Ti", 0.0926, 0.9055, 0.1309], ["Ti", 0.1224, 0.7844, 0.3279], ["O", 0.5035, 0.9431, 0.2676], ["O", 0.6235, 0.248, 0.6632], ["O", 0.4908, 0.2173, 0.4112], ["O", 0.4678, 0.4397, 0.3093], ["O", 0.0472, 0.7975, 0.4993], ["O", 0.4208, 0.0001, 0.5092], ["O", 0.8136, 0.8083, 0.886], ["O", 0.8502, 0.1545, 0.9406], ["O", 0.6239, 0.4083, 0.5014], ["O", 0.6884, 0.7944, 0.1171], ["O", 0.0564, 0.4716, 0.5205], ["Ti", 0.8155, 0.5385, 0.7767], ["Ti", 0.9835, 0.8417, 0.8792], ["O", 0.2918, 0.7917, 0.3883], ["N", 0.6748, 0.5671, 0.6925], ["O", 0.0407, 0.3306, 0.9857], ["N", 0.9848, 0.5402, 0.0968], ["Ti", 0.4671, 0.5069, 0.4819], ["O", 0.0952, 0.3299, 0.2266], ["Ti", 0.175, 0.4038, 0.0859], ["Ti", 0.3152, 0.7081, 0.5477], ["Ti", 0.7458, 0.4825, 0.3946], ["Sc", 0.7657, 0.2047, 0.7825], ["N", 0.4759, 0.6548, 0.6045], ["O", 0.0588, 0.6291, 0.3665], ["O", 0.1726, 0.0771, 0.0951], ["O", 0.1182, 0.1587, 0.8707], ["Sc", 0.281, 0.131, 0.9467], ["O", 0.9221, 0.2209, 0.6726], ["O", 0.4661, 0.6881, 0.216], ["Ti", 0.7078, 0.7102, 0.978], ["Ti", 0.5163, 0.5985, 0.7702], ["O", 0.7892, 0.5657, 0.9432]]}, "run_times": ["r²SCAN and HSE06 on the channel's crystal in our DFT code (4 atoms): 11 s on 16 vCPUs (Intel Xeon).", "melt, quench and vibrations of the glass with PET-MAD, 6 runs (109 atoms): 1,769 to 2,134 s each on 4 vCPUs (AMD EPYC).", "r²SCAN relaxation of the glass in our DFT code, 6 runs (109 atoms): 274 to 706 s each on 16 vCPUs (Intel Xeon).", "levels of the glass in our DFT code, once with HSE06 and twice with dielectric-dependent PBE0, 6 runs (109 atoms): 483 to 839 s each on 16 vCPUs (Intel Xeon).", "melt and quench of the insulator on the channel with PET-MAD, 10 runs (288 atoms): 1,456 to 1,763 s each on 16 vCPUs (AMD EPYC).", "r²SCAN relaxation of the stack in our DFT code, 10 runs (378 atoms): 336 to 962 s each on 16 vCPUs (AMD EPYC, Intel Xeon)."]}